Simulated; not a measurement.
{"material": "amorphous Ge₃₇Sb₂₂Te₄₁", "family": "selector and phase-change alloys", "design": {"base": "Te", "second": "Ge", "second_percent": 37, "third": "Sb", "third_percent": 22, "fourth": null, "fourth_percent": 0}, "nominal_atomic_percent": {"Ge": 37.0, "Sb": 22.0, "Te": 41.0}, "method": "One cell of this glass, which learned potentials quenched from the melt and DFT then relaxed. One cell's values scatter about the glass's. The melts were cooled under a load, which was chosen to bring six trial glasses near their measured densities. So fast a quench leaves more disorder than a real glass has, and the composition may really crystallise or unmix. VASP then calculated the cells in r²SCAN+rVV10 at one k-point, without spin. A cell counts as relaxed if no force is over 0.15 eV/Å. A learned potential proposes how the ions follow a strain or a field, and directions in which it slides are pinned. That can leave one cell's modulus a fifth too high. The moduli are Voigt's averages, an upper bound. Neighbours are counted within 0.4 Å of the sum of their covalent radii but not across four-membered rings, and their means are over the atoms. The mean bond length averages each kind of bond's median. The formation energy is from the elements' crystals and molecules, whose runs had their own cutoff and k-meshes, with no correction. The electrons' responses are plain r²SCAN's. The spectrum is of independent electrons on a finer mesh, with the empty bands raised by HSE06's shift. Tauc's line is fitted where α is 100,000 to 400,000 per cm. The index is at 1550 nm, from that spectrum alone. The index leaves out the defects' absorption, below the Tauc gap or under 0.25 eV in r²SCAN. A nearly gapless cell's index can be a fifth from the others'.", "check_against_measurements": {"summary": "Against measurements on chalcogenide films and glasses, this method's mean error, and its root-mean-square error in a change, were: density 3% low and 4% (32 cases, and 1 with no value); Young's modulus 14% low and 20% (32 cases); index 7% high and 11% (18 cases); dielectric constant κ 4% high and 24% (8 cases, and 2 with no value); Tauc gap 22% low and 29% (27 cases). Over amorphous materials of all sorts, they were 1% high and 2% for 50 bond lengths, and 1% high and 13% for 53 coordination numbers. Between like materials the Tauc gap did no better than predicting no change. There were too few cases to judge dielectric constant κ. No formation energy or thermal conductivity was compared.", "properties": {"density": {"bar": "met", "least_change_taken_as_resolved": "10%"}, "Young's modulus": {"bar": "missed, with an error in a change of 20%, against a bar of 13% and 44% for predicting no change", "least_change_taken_as_resolved": "22%"}, "refractive index": {"bar": "missed, with an error in a change of 11%, against a bar of 3.5% and 22% for predicting no change", "least_change_taken_as_resolved": "13%"}, "mean bond length": {"bar": "missed, with an error in a change of 2.7% among films, against a bar of 2% and 22% for predicting no change", "least_change_taken_as_resolved": "4%"}, "mean coordination number": {"bar": "missed, with an error in a change of 13% (15% among films), against a bar of 10% and 69% for predicting no change", "least_change_taken_as_resolved": "17%"}}, "failed": {"Tauc gap, between like materials": "an error in a change of 29%, against a bar of 9% and 24% for predicting no change"}}, "atoms_in_the_cell": {"Ge": 37, "Sb": 22, "Te": 41}, "density_g_per_cm3": 5.723, "youngs_modulus_gpa": 31.89, "mean_coordination": 3.06, "mean_bond_length_angstrom": 2.746, "formation_energy_ev_per_atom": 0.078, "bulk_modulus_gpa": 23.287, "shear_modulus_gpa": 12.538, "failures": [], "structure_from_the_learned_potential": {"cubic_cell_side_angstrom": 14.547, "positions_angstrom": {"Ge": [[12.856, 2.724, 12.408], [4.996, 13.283, 12.453], [9.726, 7.841, 5.539], [11.57, 6.63, 4.216], [12.341, 0.26, 9.764], [3.802, 14.254, 6.767], [11.528, 5.676, 7.266], [2.307, 7.716, 6.543], [2.637, 13.555, 1.508], [14.111, 13.834, 13.894], [11.941, 12.894, 13.163], [5.907, 7.912, 8.128], [5.123, 6.336, 0.83], [14.022, 8.327, 8.815], [3.461, 7.806, 2.572], [4.614, 12.074, 1.607], [6.653, 8.574, 5.796], [2.501, 1.073, 8.382], [11.353, 12.97, 6.003], [4.852, 9.93, 2.805], [14.088, 7.261, 4.082], [0.189, 6.436, 0.34], [8.963, 11.153, 2.892], [7.258, 10.498, 13.996], [12.004, 11.386, 11.174], [4.868, 3.975, 6.868], [10.7, 9.154, 7.505], [14.119, 7.663, 12.588], [12.498, 5.24, 0.512], [0.041, 1.426, 0.659], [14.0, 3.097, 4.049], [0.585, 12.306, 0.979], [7.247, 4.52, 6.444], [0.426, 14.088, 4.428], [3.378, 3.346, 4.907], [12.176, 8.983, 11.741], [8.134, 12.78, 14.488]], "Sb": [[8.528, 3.358, 0.444], [7.286, 5.728, 11.289], [10.592, 12.223, 0.871], [6.707, 3.04, 2.69], [7.446, 5.582, 3.958], [7.735, 13.904, 12.083], [1.105, 13.74, 11.751], [1.435, 9.776, 0.713], [1.504, 1.901, 10.916], [13.531, 2.687, 9.727], [1.757, 1.245, 2.812], [9.297, 11.492, 10.544], [2.902, 8.34, 10.552], [4.521, 4.83, 11.362], [8.524, 3.081, 11.094], [8.324, 9.054, 11.955], [10.148, 0.524, 1.128], [13.85, 12.604, 9.667], [6.519, 13.941, 1.771], [7.399, 1.177, 9.093], [8.785, 2.38, 6.842], [7.605, 13.029, 4.276]], "Te": [[5.57, 12.842, 8.084], [8.555, 10.576, 7.943], [4.395, 3.843, 1.305], [13.551, 12.392, 3.038], [4.631, 10.906, 13.708], [6.749, 2.024, 13.181], [2.314, 12.566, 5.401], [13.274, 0.339, 6.224], [3.487, 0.364, 13.951], [0.842, 3.334, 13.562], [5.195, 1.235, 5.161], [10.81, 9.894, 4.156], [0.937, 5.224, 3.152], [3.932, 6.092, 8.677], [13.52, 8.628, 1.421], [11.067, 7.64, 9.729], [10.539, 8.965, 13.762], [11.455, 4.992, 12.681], [5.635, 9.49, 10.186], [12.718, 10.816, 7.255], [4.808, 2.427, 9.046], [7.317, 9.239, 1.873], [3.558, 6.726, 13.252], [5.25, 10.763, 5.239], [1.449, 2.807, 6.677], [7.994, 6.269, 8.261], [1.035, 9.967, 12.412], [10.3, 14.051, 8.324], [11.623, 4.098, 5.044], [9.597, 0.573, 3.844], [12.453, 2.699, 1.614], [10.53, 3.593, 8.723], [4.861, 6.711, 4.707], [10.786, 0.446, 12.055], [14.356, 6.439, 6.861], [0.465, 6.332, 10.517], [1.959, 9.769, 8.254], [3.603, 12.877, 10.239], [1.462, 9.168, 4.363], [7.572, 5.983, 14.203], [10.495, 6.31, 1.861]]}}, "structure_relaxed_by_dft": {"cubic_cell_side_angstrom": 14.541, "positions_angstrom": {"Ge": [[12.942, 2.779, 12.425], [4.951, 13.334, 12.439], [9.56, 7.621, 5.406], [11.539, 6.307, 4.334], [12.369, 0.389, 9.659], [3.791, 14.366, 6.713], [11.404, 5.739, 7.327], [2.234, 7.809, 6.685], [2.607, 13.5, 1.452], [14.086, 13.687, 13.757], [11.902, 12.81, 12.972], [5.815, 7.979, 8.23], [5.245, 6.324, 0.922], [13.804, 8.703, 8.783], [3.386, 7.746, 2.709], [4.612, 12.074, 1.676], [6.803, 8.754, 6.015], [2.582, 1.316, 8.317], [11.416, 13.244, 5.622], [4.815, 9.859, 2.756], [13.824, 7.612, 4.506], [0.214, 6.241, 0.91], [8.869, 11.09, 2.807], [7.207, 10.494, 13.934], [11.994, 11.366, 10.919], [5.15, 3.661, 6.31], [10.529, 8.981, 7.369], [13.905, 7.293, 12.705], [12.478, 5.082, 0.708], [0.091, 1.281, 0.599], [13.994, 2.965, 4.324], [0.561, 12.209, 0.947], [7.505, 4.43, 6.156], [0.482, 14.043, 4.379], [3.284, 3.48, 4.58], [12.322, 8.946, 11.526], [8.118, 12.737, 0.003]], "Sb": [[8.677, 3.375, 0.409], [7.213, 5.73, 11.241], [10.628, 12.137, 0.754], [6.812, 3.09, 2.621], [7.432, 5.729, 3.753], [7.653, 13.907, 12.148], [1.103, 13.576, 11.549], [1.336, 9.65, 0.678], [1.585, 1.828, 10.926], [13.681, 2.801, 9.745], [1.8, 1.189, 2.757], [9.262, 11.567, 10.418], [2.635, 8.327, 10.686], [4.407, 4.969, 11.439], [8.504, 3.149, 11.22], [8.356, 9.122, 11.858], [10.226, 0.491, 1.283], [13.819, 12.698, 9.432], [6.553, 13.891, 1.913], [7.328, 1.272, 9.242], [9.003, 2.271, 6.985], [7.529, 12.802, 4.442]], "Te": [[5.726, 13.064, 7.88], [8.529, 10.647, 7.77], [4.522, 3.769, 1.177], [13.535, 12.341, 3.054], [4.568, 11.0, 13.75], [6.741, 1.955, 13.307], [2.322, 12.563, 5.5], [13.394, 0.457, 6.174], [3.464, 0.406, 13.954], [0.904, 3.272, 13.603], [5.142, 1.256, 4.945], [10.651, 9.635, 3.984], [0.652, 5.391, 3.542], [3.785, 6.253, 8.826], [13.435, 8.583, 1.547], [10.763, 7.647, 9.717], [10.602, 9.129, 13.677], [11.697, 5.201, 12.735], [5.631, 9.581, 10.224], [12.755, 10.306, 6.89], [4.911, 2.732, 8.82], [7.278, 9.175, 1.761], [3.713, 6.919, 13.364], [5.286, 10.837, 5.14], [1.517, 3.129, 6.616], [7.821, 6.131, 8.146], [0.742, 10.002, 12.451], [10.388, 14.058, 8.099], [11.576, 3.812, 5.291], [9.715, 0.45, 4.037], [12.509, 2.502, 1.682], [10.509, 3.649, 8.964], [4.987, 6.808, 4.823], [10.813, 0.466, 11.93], [14.256, 6.502, 7.149], [0.718, 6.05, 10.782], [1.781, 9.877, 8.384], [3.72, 12.974, 10.124], [1.764, 9.243, 4.411], [7.635, 5.999, 14.118], [10.383, 6.061, 1.976]]}}, "run_times": ["melt and quench on a learned NEP in LAMMPS, and an anneal on PET-MAD-S 1.6, 6 runs (100 atoms): 711 to 1,038 s each on 4 vCPUs (AMD EPYC, Intel Xeon).", "r²SCAN+rVV10 relaxation in VASP, 6 runs (100 atoms): 611 to 2,113 s each on 16 vCPUs (AMD EPYC).", "r²SCAN response to a field in VASP, 2 runs (100 atoms): 2,716 to 3,022 s each on 16 vCPUs (AMD EPYC, Intel Xeon).", "r²SCAN+rVV10 force constants in VASP (100 atoms): 469 s on 16 vCPUs (AMD EPYC).", "r²SCAN+rVV10 elastic constants in VASP, 6 runs (100 atoms): 765 to 2,398 s each on 16 vCPUs (AMD EPYC, Intel Xeon).", "HSE06 levels in VASP, 4 runs (100 atoms): 157 to 209 s each on 16 vCPUs (AMD EPYC, Intel Xeon).", "r²SCAN optical spectrum in VASP, 4 runs (100 atoms): 608 to 692 s each on 16 vCPUs (AMD EPYC).", "r²SCAN response to a field in VASP, with no result, 2 runs: 73 to 99 s each on 16 vCPUs (AMD EPYC, Intel Xeon)."]}